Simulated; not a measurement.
{"formula": "CsNaTiS3", "space_group": "C2/c", "property": "Bader charges", "method": {"name": "r²SCAN+rVV10, with Bader's analysis of the density", "program": "our DFT code", "known_error": "In our tests on over 100 crystals, our DFT code's and VASP's mean charges of an element differed by 0.01 e in the median, and by about 0.3 e at most, in perchlorates, where our DFT code's match a calculation with all the electrons."}, "notes": ["Sites are numbered by element in the order of the structure's list, and are given only where an element's atoms differ by 0.05 e or more.", "A Bader charge is not an oxidation state: in a salt it's usually smaller, and in an alloy it also counts how the atoms share the space.", "Our own script averages the atoms' charges, and gives any maximum of the density on a bond between two like atoms of a non-metal or metalloid to those atoms.", "The remaining notes are on the crystal's structure and ground state.", "The gap in r²SCAN+rVV10 is typically 20 to 30% too narrow, by our tests."], "values": {"mean_charges_e": {"Cs": 0.81, "Na": 0.86, "Ti": 1.85, "S": -1.17}, "charges_of_unlike_sites_e": {"S1": -1.11, "S2": -1.2}, "mean_basin_volumes_Å3": {"Cs": 36.8, "Na": 9.4, "Ti": 9.7, "S": 33.5}}, "structure": {"cell": {"a": 7.133, "b": 13.067, "c": 6.745, "beta": 95.74}, "sites": [["Cs", "4e", 0, 0.2389, 0.25], ["Na", "4e", 0, 0.9273, 0.25], ["Ti", "4e", 0, 0.5509, 0.25], ["S", "4e", 0, 0.7187, 0.25], ["S", "8f", 0.2218, 0.479, 0.4977]], "relaxed_in": "r²SCAN+rVV10", "starting_structure": "a calculated one, made by putting other elements into a structure from the Materials Project or the Crystallography Open Database and relaxing it with the learned potential PET-OMat"}, "ground_state": {"method": "r²SCAN+rVV10", "program": "our DFT code", "energy_above_hull_meV_per_atom": 4, "magnetic_order": "none"}, "run_times": {"this_property": ["Our DFT code, r²SCAN+rVV10 single point with Bader charges (12 atoms, 128 k-points): 10 s on 16 vCPUs (AMD EPYC)."]}}